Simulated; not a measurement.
{"step": "Ta(CH3)3(NH2)Cl2* + H* → Ta(CH3)2(NH2)Cl2* + CH4*", "face": "ε-TaN(10-11)", "about": "Part of a network of reactions for the thermal atomic layer deposition of TaN on itself. The slab was cut from the crystal at rev-vdW-DF2's lattice (a = 5.210, c = 2.913 Å), and is 9.2 Å thick, with its lowest 58% of atoms held and N outermost. In rev-vdW-DF2 it had the lowest surface energy of 12 endings with the film's own formula, of 4 low-index faces that aren't polar, each in its smallest cell. In rev-vdW-DF2's tests of this slab with Cl, CO and an adatom, a finer k-mesh than the energies' moved an energy of adsorption by up to 0.02 eV (0.7%), a wider cell (where the site was the same) by 0.006 eV (0.3%), and more held layers by 0.03 eV (1.1%), where the percentages are of those energies' mean size. Vibrations are taken on a rigid slab, so by the reduced mass the stretch of a bond to one of its N, other than H's, can be a quarter or more too low. The film is taken to be this form of the crystal, though it may grow in another, or be amorphous.", "method": "Plane-wave PAW DFT in our DFT code. rev-vdW-DF2 made the structures and vibrations, from starts that learned potentials proposed, and r²SCAN+rVV10, optB88-vdW and RPBE are single points on those structures. optB88-vdW is close kin to rev-vdW-DF2, so their agreement shows little, and RPBE has no dispersion, so it binds large fragments too weakly. A star marks what is adsorbed. Each fragment is alone in its cell on a clean face, where a film that grows is crowded and rough. Energies are electronic, with no zero-point energy unless they say so. The slab is Ta48N48, with its lowest 56 atoms held, in a cell of 1.12 nm² by 27.5 Å, with a dipole correction. Its k-mesh is 2×2 shifted for structures and 3×3 shifted for energies, which are extrapolated from a Gaussian smearing of 0.2 eV. Each energy had a search for lower electronic states. rev-vdW-DF2's also tested for a magnet, and the other methods have spin only where it found one. Wavenumbers are with the slab held still, so by the reduced mass the stretch of a bond to one of its atoms is too low, by up to about half where that atom is much the lighter. Reactants and products are each at their lowest found, and apart, from runs that aren't among those timed here. Atoms count as bonded within 1.22 times the sum of their covalent radii plus 0.1 Å, and hollows of different stacking aren't told apart.", "search": "The learned potential PET-MAD began 36 scans and 80 guesses with the bonds half made, and refined the lowest, which it also tried at 24 other places. Another learned potential climbed from 32 copies of the lowest tops. A second search began from a low pose of Ta(CH3)3(NH2)Cl2* that DFT had relaxed. DFT tried 2 of the lowest paths, and a lower one may exist. Moves between sites and conformers are taken to be faster than the step. One calculator jumped between all these structures, which is the likely cause of any warning on its trajectory's energy.", "known_errors": ["Against 15 barriers of small molecules on Ru, Rh, Ir and NiAl, derived from measurements (three are those of functionals that match molecular beams, one of them RPBE), the mean absolute error was 0.41 eV (46% of the mean size) in rev-vdW-DF2, 0.50 (55%) in r²SCAN+rVV10, 0.35 (39%) in optB88-vdW and 0.16 (18%) in RPBE. On average rev-vdW-DF2 put the 7 from the gas 0.56 eV (77%) too low, the 5 splittings on the surface 0.29 eV (31%) too low and the 3 recombinations 0.28 eV (22%) too high. In rev-vdW-DF2, 29 differences between them of over 0.2 eV (0.87 on average) were 58% off, and 86% had the right sign. So rev-vdW-DF2 missed our pass mark (0.2 eV and 25%, with differences under 50% off and 85% right in sign). RPBE met it. Trends between faces are barely tested. No measured case had a halogen, a precursor or a large ligand, or was on Mo or a silicide.", "In all 26 whole reactions that were checked against tabulated enthalpies (of metal halides, carbonyls and RuO₄), all four methods put the way from the gaseous precursor to the film too far uphill, by a mean 1.6 to 1.9 eV a molecule (47% to 57% of the mean size). Their spread doesn't show this error, and how it's shared among the steps is unknown.", "A random 162 steps were searched again on PET-MAD alone, about three times as hard and from another seed. In rev-vdW-DF2 its top was over 0.1 eV lower (about 14% of a typical barrier) in 24, and that much higher in 11. Only 10 of the lower ones were converged saddles that lead to the products, and those were at most 0.5 eV lower.", "As a test of the program alone, VASP made r²SCAN+rVV10 single points on the same structures for 1099 steps of smaller fragments without spin. Its barriers differed from our DFT code's by a mean 0.004 eV (0.6% of their mean size), and by at most 0.03."], "outcome": "On the lowest proposed path DFT found no saddle, and its start relaxed straight to the products. The top is no stationary point: DFT relaxed it with its reacting coordinates held where PET-MAD's path was highest, and with springs on any other bond within the adsorbate that was about to part.", "top_above_the_reactants_eV": {"r²SCAN+rVV10": 1.37, "optB88-vdW": 1.41, "RPBE": 1.32}, "reaction_energy_eV": {"rev-vdW-DF2": -1.37, "r²SCAN+rVV10": -1.41, "optB88-vdW": -1.21, "RPBE": -1.23, "range": "0.20 eV, 15% of their mean size (0.20 eV without RPBE)", "signs": "agree"}, "rates": {"about": "By transition-state theory, at kT/h over the highest in free energy of the top and the two sides, with no tunnelling, diffusion or count of equivalent paths. Where two fragments meet, a constant is per site, and is to be multiplied by both coverages. The adsorbate's atoms vibrate harmonically on a rigid slab, with imaginary modes and those under 50 cm⁻¹ raised to that, which understates the entropy of what is loosely bound.", "°C": [200, 300, 400], "forward": {"rev-vdW-DF2_zero_point_change_to_the_top_eV": 0.0, "rev-vdW-DF2_prefactor_over_the_top_at_300_°C_per_s": "3.0e+12", "log10_rate_constant_per_s": {"rev-vdW-DF2": [-1.4, 1.1, 2.8], "r²SCAN+rVV10": [-2.2, 0.4, 2.2], "optB88-vdW": [-2.6, 0.1, 1.9], "RPBE": [-1.6, 0.9, 2.6], "range": [1.2, 1.0, 0.9], "range_without_RPBE": [1.2, 1.0, 0.9]}}, "backward": {"rev-vdW-DF2_zero_point_change_to_the_top_eV": -0.08, "rev-vdW-DF2_prefactor_over_the_top_at_300_°C_per_s": "4.7e+11", "log10_rate_constant_per_s": {"rev-vdW-DF2": [-15.8, -11.0, -7.7], "r²SCAN+rVV10": [-17.1, -12.1, -8.6], "optB88-vdW": [-15.3, -10.6, -7.3], "RPBE": [-14.7, -10.1, -6.9], "range": [2.4, 2.0, 1.7], "range_without_RPBE": [1.8, 1.5, 1.3]}}}, "in_rev-vdW-DF2": {"apart": {"Ta(CH3)3(NH2)Cl2*": "Ta to 1 N and 3 Ta; C to 1 Ta; Cl to 1 Ta; N to 1 Ta", "H*": "H to 2 Ta", "Ta(CH3)2(NH2)Cl2*": "Ta to 2 N and 3 Ta; C to 1 Ta (×2); H to 1 Ta; Cl to 1 Ta; N to 2 Ta", "CH4*": "C to 1 Ta; H to 1 Ta"}, "along_the_path": {"top": {"eV_against_the_top_on_the_structures_mesh": 0.0, "parting_Ta1–C2_Å": 2.47, "forming_C2–H19_Å": 1.49, "bonded": "Ta to 1 N and 4 Ta; C to 1 Ta; Cl to 1 Ta; N to 1 Ta; H to 1 N"}, "after": {"eV_against_the_top_on_the_structures_mesh": -2.15, "parting_Ta1–C2_Å": 6.8, "forming_C2–H19_Å": 1.09, "bonded": "Ta to 1 N and 4 Ta; C to 1 Ta (×2); H to 1 Ta (×2); Cl to 1 Ta; N to 1 Ta"}}, "at_the_top": {"bonds_to_the_slab_Å": {"Ta1–N(s)": [2.34], "Ta1–Ta(s)": [3.0, 3.23, 3.47, 3.64], "C6–Ta(s)": [2.24], "Cl14–Ta(s)": [2.46], "N16–Ta(s)": [2.12], "H19–N(s)": [1.24]}, "own_bonds_Å": {"Ta1–C2": 2.47, "Ta1–C6": 2.61, "Ta1–C10": 2.25, "Ta1–Cl14": 2.59, "Ta1–Cl15": 2.46, "Ta1–N16": 2.33, "Ta1–H19": 2.01}, "bader_charge_e": -0.74, "bader_charges_e": {"Ta1": 1.87, "C2": -0.38, "C6": -0.57, "C10": -0.37, "Cl14": -0.58, "Cl15": -0.61, "N16": -1.26}, "work_function_eV": {"clean": 4.28, "with_it": 5.01}, "d_band_centre_of_the_bonded_atoms_when_clean_eV": 0.9, "largest_move_of_a_slab_atom_Å": 0.18, "wavenumbers_cm-1": "971i 57 74 93 103 117 127 145 179 211 223 247 252 267 283 289 297 323 347 354 371 396 412 453 461 513 556 601 663 709 725 775 815 844 1039 1150 1175 1186 1335 1360 1375 1409 1411 1441 1496 1582 2857 2864 2905 2938 2943 2954 2990 3027 3052 3359 3432", "structure_Å": "Ta1 0.00 0.00 1.65; C2 1.60 -1.49 2.80; H3 1.37 -2.57 2.79; H4 1.34 -1.09 3.78; H5 2.68 -1.33 2.65; C6 -0.99 -2.42 1.75; H7 -0.92 -1.88 2.72; H8 -2.06 -2.68 1.67; H9 -0.39 -3.34 1.91; C10 1.91 1.11 2.05; H11 2.77 0.59 1.60; H12 2.09 1.15 3.14; H13 1.93 2.16 1.69; Cl14 -2.58 0.06 1.71; Cl15 -0.58 0.43 4.01; N16 -0.68 2.23 1.63; H17 -1.59 2.26 2.11; H18 -0.03 2.76 2.22; H19 1.45 -1.35 1.32; Ta(s) 0.69 0.23 -1.26; Ta(s) -2.74 0.18 -0.74; Ta(s) -0.58 -2.37 -0.46; Ta(s) -0.51 2.74 -0.42; N(s) 1.16 -1.32 0.11"}}, "notes": ["Another path has a saddle in rev-vdW-DF2, at +0.66 eV from this top."], "doubts": ["Some of these results are doubtful; see the notes after them."], "notes_on_the_results": {"doubts": ["Ta(CH3)3(NH2)Cl2* has a pose 0.47 eV lower in rev-vdW-DF2 that counts as broken, though its Ta–Cl distance is only 3.26 Å, so its energy depends on where a bond is taken to end.", "Ta(CH3)2(NH2)Cl2* is 0.25 eV higher in rev-vdW-DF2 in the lowest pose found with no bond past the usual limit."]}, "run_times": ["a search for a fragment's poses with the learned potential PET-MAD (114 atoms): 1,535 s on 16 vCPUs (AMD EPYC).", "a search for a step's saddles with the learned potential PET-MAD, 2 runs (115 atoms): 5,307 to 6,116 s each on 16 vCPUs (Intel Xeon).", "rev-vdW-DF2 search for a saddle and its ends in our DFT code, with the learned potential PET-MAD choosing the steps, 2 runs (115 atoms): 1,479 to 1,894 s each on 16 vCPUs (AMD EPYC, Intel Xeon).", "rev-vdW-DF2 relaxation of a slab in our DFT code (96 atoms): 72 s on 16 vCPUs (AMD EPYC).", "rev-vdW-DF2 single point on a slab in our DFT code, with a search for lower electronic states, 3 runs (96 to 115 atoms): 88 to 948 s each on 16 vCPUs (AMD EPYC, Intel Xeon).", "r²SCAN+rVV10 single point on a slab in our DFT code, with a search for lower electronic states, 2 runs (96 to 115 atoms): 280 to 331 s each on 16 vCPUs (AMD EPYC).", "optB88-vdW single point on a slab in our DFT code, with a search for lower electronic states, 2 runs (96 to 115 atoms): 127 to 155 s each on 16 vCPUs (Intel Xeon).", "RPBE single point on a slab in our DFT code, with a search for lower electronic states, 2 runs (96 to 115 atoms): 103 to 117 s each on 16 vCPUs (AMD EPYC, Intel Xeon).", "searches for saddles and their ends with a learned potential, and not DFT (115 atoms): 33 s on one shared H100.", "rev-vdW-DF2 force constants of an adsorbate by finite differences in our DFT code, 4 runs (115 atoms): 782 to 1,187 s each on 16 vCPUs (AMD EPYC, Intel Xeon)."]}